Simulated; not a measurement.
{"formula": "Zr2Cu", "space_group": "I4/mmm", "property": "phonon-limited electrical resistivity", "method": {"name": "Harmonic phonons and their coupling to the electrons by linear response in r²SCAN, without spin–orbit coupling, and then the Boltzmann equation, whose result our own script scales to the converged plasma energy", "program": "dft", "known_error": "In our tests it gave 0.35 to 1.6 times the measured resistivities of 37 compounds, and typically 0.85 times."}, "notes": ["The mesh of phonons stands for a supercell 13 Å wide. The electrons' smearing of 0.4 eV, with which the phonons were calculated, can hide a weak charge-density wave. For the sums over the Fermi surface, the phonons and their coupling were interpolated onto a much denser mesh.", "The resistivity that is given without an axis is the inverse of the conductivity's mean over directions, the mean free path is a mean too, and the plasma energy a root mean square.", "In our tests on 20 superconductors, λ in r²SCAN was typically 1.5 times the value inferred from experiment."], "caution": "Some of these results are doubtful; see the notes after them.", "values": {"resistivity_300K_microohm_cm": 34, "resistivity_by_axis_300K_microohm_cm": {"a": 32, "c": 42}, "resistivity_rise_300K_percent_per_K": 0.35, "resistivity_77K_microohm_cm": 6.8, "resistivity_of_8nm_wire_along_best_of_three_axes_300K_microohm_cm": 49, "current_weighted_mean_free_path_300K_nm": 5.7, "drude_lifetime_300K_fs": 9.7, "electronic_thermal_conductivity_by_wiedemann_franz_300K_W_per_m_K": 21, "plasma_energy_eV": 3.8, "plasma_energy_by_axis_eV": {"a": 4.0, "c": 3.4}, "root_mean_square_fermi_speed_1e6_m_per_s": 0.46, "states_of_both_spins_at_fermi_level_per_eV_per_atom": 0.51, "electron_phonon_coupling_lambda": 0.49, "transport_electron_phonon_coupling": 0.48, "phonon_energy_below_which_half_of_the_transport_coupling_lies_meV": 9.2, "phonon_energy_below_which_half_of_the_resistivity_at_77K_lies_meV": 8.0}, "structure": {"cell": {"a": 3.218, "c": 11.191}, "sites": [["Zr", "4e", 0, 0, 0.3463], ["Cu", "2a", 0, 0, 0]], "relaxed_in": "r²SCAN", "starting_structure": "a measured one from the Crystallography Open Database"}, "ground_state": {"method": "r²SCAN", "program": "dft", "energy_above_hull_meV_per_atom": 0, "magnetic_order": "none"}, "notes_on_the_results": {"notes": ["In μΩ cm, the resistivity is 1207 times the transport coupling, λ_tr, over the square of the plasma energy in eV, times 0.98 for how fully 300 K excites the phonons, and times 0.89 for the rest: the current favours the states that scatter least, and the bands change within kT of the Fermi level. The rise with temperature and the value at 77 K are by Ziman's formula, which at 77 K lay 10 to 80% above the full Boltzmann equation in our tests.", "The wire is a square one along a, the best of three directions at right angles, whose walls scatter every electron diffusely. Wires in other directions may differ: in our two tests on cubic metals, they gave up to 7% more in NiAl, and about twice as much in ReO₃.", "The mean free path isn't scaled to the converged plasma energy, and its convergence with the mesh for the Fermi surface wasn't checked. With an eighth of the points on the mesh for the Fermi surface, the resistivity comes out within 1%, and the wire's differs by 3%. The full mesh's density of states is within 3% of the converged one. The phonons' own mesh wasn't refined. At q = (0.5, 0, 0.5) in the reciprocal axes of the cell that is given, where a distortion would double the primitive cell, the phonons are merely interpolated, so an instability there could be missed.", "The remaining notes are on the crystal's structure and ground state.", "Learned potentials relaxed some other structures of this formula and put them higher, and DFT didn't calculate them, so one may still be lower."]}, "run_times": {"this_property": ["r²SCAN single point (3 atoms, 147 k-points): 6 s on 4 vCPUs (AMD EPYC).", "r²SCAN relaxation (3 atoms, 800 k-points, 4 steps): 11 s on 4 vCPUs (AMD EPYC).", "r²SCAN relaxation (3 atoms, 3,888 k-points, 4 steps): 11 s on 16 vCPUs (AMD EPYC).", "r²SCAN DFPT electron–phonon coupling with its ground state, Boltzmann resistivity and Eliashberg equations (3 atoms, 864 k-points, 32-point q-mesh, 16,384-point fine k- and q-mesh): 74 min on 16 vCPUs (AMD EPYC).", "Together these used 20 vCPU-hours."]}}